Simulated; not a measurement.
{"formula": "BiI3", "space_group": "P-31m", "property": "point defect", "of": {"defect": "Mg on Bi's site"}, "method": {"name": "HSE06 supercell at one k-point, with the atoms held where r²SCAN+rVV10 left them after a search in PBEsol, and corrected for its size", "program": "VASP 6.6.1, with our DFT code for the band gap and the permittivities, and pydefect 0.10.1 for the correction", "known_error": "Only two deep acceptors' levels were checked, which were 0.06 and 0.13 eV deeper than measured; it binds localised holes less deeply than our study in r²SCAN, by up to 2 eV in the widest gaps."}, "notes": ["Charges from +1 to −1 were calculated, in a supercell of 48 atoms whose images lie 13.0 Å apart. There, at one mean-value k-point, away from Γ, VASP relaxed twelve defect structures with PBEsol, and then, with r²SCAN+rVV10, the best at each charge that the defect held. A relaxation stops, often at its first step in the second functional, once it is predicted to gain under 4 meV more in the first or 8 meV in the second, and that gain is counted. One that runs out of steps may have up to 50 meV left. The size correction (after Kumagai and Oba) uses a static permittivity of 6.0 to 17.3 by axis.", "This Mg has no valence electron left to give once the defect's charge is −1, so at +1 the further holes are on the host's atoms. Only the nearest neighbours are listed, so longer bonds may be left out.", "In such a compound of Bi, HSE06's gap may be too wide as well as too narrow, and the levels' depths err with it.", "The remaining notes are on the crystal's structure and ground state.", "Without spin–orbit coupling, the gap in r²SCAN+rVV10 of a compound of Pb, Bi or Po can be far wider than the real one, as it is in PbTe and Bi₂Te₃.", "With spin–orbit coupling a gap in r²SCAN+rVV10 is usually too narrow, so it needn't be nearer the real one than the gap without."], "caution": "Some of these results are doubtful; see the notes after them.", "values": {"host_band_gap_eV": 2.88, "stable_charges": null, "transition_levels": [{"charges": "+1/0", "above_valence_band_eV": null, "below_conduction_band_eV": null}, {"charges": "0/-1", "above_valence_band_eV": null, "below_conduction_band_eV": null}]}, "structure": {"cell": {"a": 7.532, "c": 7.001}, "sites": [["Bi", "2c", "1/3", "2/3", 0], ["I", "6k", 0.3336, 0, 0.2572]], "relaxed_in": "r²SCAN+rVV10", "starting_structure": "a calculated one from the Materials Project"}, "ground_state": {"method": "r²SCAN+rVV10", "program": "our DFT code", "energy_above_hull_meV_per_atom": 0, "magnetic_order": "none"}, "notes_on_the_results": {"notes": ["VASP then ran HSE06 on four of the defect's structures and on the perfect cell, with the atoms held. Those are the states that were stable in r²SCAN or might become so, and the hybrid hasn't tested any other charge. The valence-band top is the perfect cell's highest level, moved by r²SCAN's step from its k-point to the true top, and the gap of 2.9 eV is HSE06's by our DFT code. These values leave out spin–orbit coupling, which narrows the ground state's gap by 1.29 eV.", "As the Fermi level rises through the gap, the defect's charge seems to go from +1 to 0, then −1. (+1/0) isn't settled: at a charge of 0, the study in r²SCAN, with self-interaction taken out, traps its hole, and the hybrid binds it less than that study does, and by under 0.6 eV if at all, on a structure from that study. The charge of +1 may not be stable at all, since the state at a charge of 0 may lie lower. (0/−1) isn't settled: at a charge of 0, the study in r²SCAN, with self-interaction taken out, traps its hole, and the hybrid binds it less than that study does, and by under 0.6 eV if at all, on a structure from that study. Whatever that state's energy, the charges +1 and −1 cross 0.38 eV above the valence-band top and 2.50 eV below the conduction-band bottom, so the acceptor level is at least that deep.", "Counting from the valence-band top, the study from r²SCAN+rVV10's energies, in the same gap, has (0/−1) at 0.82 eV. That study's energy at a charge of 0 isn't plain r²SCAN's, whose self-interaction tends to spread a carrier. The trapped hole's energy is taken from its orbital, as calculated in the same structure without that carrier.", "At a charge of −1, it has 6 I at 2.93 Å, where Bi had 6 I at 3.09 Å. At a charge of +1, it has 5 I at 2.75 to 2.93 Å, where Bi had 6 I at 3.09 Å (of which 1 I is now 3.89 Å away), and lies 0.7 Å off the site, and one I atom has moved 1.6 Å off its site, and two I have formed a bond of 2.98 Å.", "With self-interaction taken out, the study in r²SCAN traps a hole 0.82 eV from the valence-band top, at a charge of 0. Methods can differ by half an eV or more on such a carrier, even on one structure.", "These further numbers aren't settled. A state at a charge of 0 isn't counted, since a carrier is bound less than in r²SCAN with its self-interaction taken out. If it is counted, then by HSE06's own states, at +1, 0 and −1, (+1/0) lies 0.36 eV above the valence-band top, and (0/−1) lies 0.40 eV above the valence-band top.", "No starting structure put a second hole into the first one's distortion, so a state with two may lie lower than any here, which would deepen its level or add one."]}, "run_times": {"this_property": ["Our DFT code, r²SCAN single point, 2 runs (8 atoms): 8 s (36 k-points) and 12 s (150 k-points) on 4 vCPUs (AMD EPYC).", "Our DFT code, r²SCAN single point with band energies, 3 runs (8 atoms, 36 k-points): from 8 s (bands at 3 k-points) to 15 s (bands at 38 k-points) on 4 vCPUs (AMD EPYC), summing to 34 s.", "Our DFT code, HSE06 single point (8 atoms, 36 k-points): 43 s on 16 vCPUs (AMD EPYC).", "Our DFT code, r²SCAN single point with band energies (8 atoms, 4×4×4 k-mesh, bands at 4 k-points): 11 s on 4 vCPUs (AMD EPYC).", "Our DFT code, r²SCAN DFPT Γ-point phonons, permittivity and Born charges with their ground state (8 atoms, 4×4×4 k-mesh, further k-points of its own for the field's response): 37 s on 16 vCPUs (AMD EPYC).", "pydefect, finite-size charge corrections, 20 runs: 2 to 3 s each on 4 vCPUs, summing to 49 s.", "Its runs, timed or not, include those on the perfect crystal, and the semilocal search for the defect's structures."]}}